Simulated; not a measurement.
{"formula": "Fe2Ni5Pd5", "space_group": "C2/m", "property": "Bader charges", "method": {"name": "r²SCAN, with Bader's analysis of the density", "program": "our DFT code", "known_error": "In our tests on over 100 crystals, our DFT code's and VASP's mean charges of an element differed by 0.01 e in the median, and by about 0.3 e at most, in perchlorates, where our DFT code's match a calculation with all the electrons."}, "notes": ["Sites are numbered by element in the order of the structure's list, and are given only where an element's atoms differ by 0.05 e or more.", "A Bader charge is not an oxidation state: in a salt it's usually smaller, and in an alloy it also counts how the atoms share the space.", "Our own script averages the atoms' charges, and gives any maximum of the density on a bond between two like atoms of a non-metal or metalloid to those atoms.", "Electrons between the atoms, as in an electride, count as an atom's unless the density has a maximum there.", "The remaining notes are on the crystal's structure and ground state.", "r²SCAN puts the magnetic metals Cr, Fe and Co too low in energy beside many of their compounds, so one that has been made can seem unstable, most of all where that element is among its competing phases.", "r²SCAN can give a metal moments that are too large, or that the real one lacks, and can choose the wrong order."], "values": {"mean_charges_e": {"Fe": 0.68, "Ni": 0.08, "Pd": -0.35}, "charges_of_unlike_sites_e": {"Ni1": 0.11, "Ni2": 0.1, "Ni3": 0.04, "Pd1": -0.42, "Pd2": -0.34, "Pd3": -0.33}, "mean_basin_volumes_Å3": {"Fe": 10.3, "Ni": 11.3, "Pd": 15.2}}, "structure": {"cell": {"a": 11.116, "b": 3.669, "c": 8.364, "beta": 116.34}, "sites": [["Fe", "4i", 0.4144, 0, 0.7412], ["Ni", "2a", 0, 0, 0], ["Ni", "4i", 0.0728, 0, 0.7466], ["Ni", "4i", 0.1675, 0, 0.4987], ["Pd", "2d", 0, 0.5, 0.5], ["Pd", "4i", 0.2457, 0, 0.2551], ["Pd", "4i", 0.3436, 0, 0.0083]], "relaxed_in": "r²SCAN", "starting_structure": "a calculated one from the Alexandria database"}, "ground_state": {"method": "r²SCAN", "program": "our DFT code", "energy_above_hull_meV_per_atom": 52, "magnetic_order": "ferromagnetic"}, "run_times": {"this_property": ["Our DFT code, r²SCAN single point with Bader charges (12 atoms, 675 k-points, spin-polarised): 87 s on 16 vCPUs (Intel Xeon)."]}}